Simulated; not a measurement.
{"formula": "Cu3VO4", "space_group": "I-42m", "property": "dielectric response", "method": {"name": "r²SCAN perturbation theory, at 0 K", "program": "dft"}, "notes": ["In our tests on crystals that have gaps under 1.5 eV and no Pb or Bi, the electronic permittivity was up to 40% off.", "Our six compounds of Cu had electronic permittivities 15 to 38% too high.", "The indices and the reflectance, at normal incidence, hold well below the gap and above the vibrations, and the polarisability is by Clausius and Mossotti's relation. A single permittivity is a mean over directions, and the single index and the reflectance follow from the mean electronic permittivity. The principal indices are listed lowest first, and the birefringence is their spread.", "Tensors have x along a and y in the plane of a and b, and a Born tensor is that of the atom at its site's listed position, with a row for each direction of the field. An element's sites are numbered in the structure's order.", "The listed frequencies are harmonic, at Γ and transverse, with each degenerate set given once, and a negative one is imaginary. Stability away from Γ wasn't calculated.", "The remaining notes are on the crystal's structure and ground state.", "A real form can lie above another if it is made at high pressure or temperature. DFT can also misrank two forms, as r²SCAN puts rutile above anatase, and hcp Co above bcc.", "r²SCAN binds monovalent Cu in oxides too weakly against divalent Cu and the metal, by about 0.1 eV for each Cu atom in our test against measurement. So it makes Cu₂O unstable against CuO and Cu, though the real one is stable.", "r²SCAN puts Cu's and Ag's filled d levels too high, so such a compound's gap is typically 0.8 to 1.5 eV too narrow, and can close."], "caution": "The crystal's structure or ground state is in some doubt; see the notes after the results.", "structure": {"cell": {"a": 4.534, "c": 8.929}, "sites": [["Cu", "2a", 0, 0, 0], ["Cu", "4d", 0, 0.5, 0.25], ["V", "2b", 0, 0, 0.5], ["O", "8i", 0.2242, 0.2242, 0.3866]], "relaxed_in": "r²SCAN", "starting_structure": "a calculated one from the Materials Project"}, "values": {"static_permittivity": null, "electronic_permittivity": 10.0, "ionic_permittivity": null, "refractive_index": 3.17, "principal_refractive_indices": [3.141, 3.141, 3.226], "birefringence": 0.085, "reflectance_below_the_gap": 0.271, "electronic_polarisability_Å3_per_formula_unit": 16.5, "static_permittivity_tensor": null, "electronic_permittivity_tensor": [[9.87, 0, 0], [0, 9.87, 0], [0, 0, 10.4]], "born_charges_e": [{"site": "Cu1", "mean": 0.81, "tensor": [[0.81, 0, 0], [0, 0.81, 0], [0, 0, 0.82]]}, {"site": "Cu2", "mean": 0.75, "tensor": [[0.76, -0.11, 0], [0.11, 0.76, 0], [0, 0, 0.72]]}, {"site": "V", "mean": 5.07, "tensor": [[4.93, 0, 0], [0, 4.93, 0], [0, 0, 5.35]]}, {"site": "O", "mean": -1.84, "tensor": [[-1.82, -0.81, 0.84], [-0.81, -1.82, 0.84], [0.82, 0.82, -1.9]]}], "infrared_active_frequencies_cm-1": [-53, -50, 49, 168, 185, 313, 331, 349, 691, 694], "permittivity_that_each_adds": null, "other_optical_frequencies_cm-1": [62, 377, 401, 408, 690], "highest_polar_longitudinal_frequency_cm-1": 754}, "ground_state": {"method": "r²SCAN", "program": "dft", "energy_above_hull_meV_per_atom": 53, "magnetic_order": "none"}, "notes_on_the_results": {"notes": ["The static permittivity is too unsure to count as a result. A vibration at Γ is imaginary, at 53i cm⁻¹, so in r²SCAN the crystal would distort, unless zero-point motion or heat holds it. The ions' response holds only at a minimum. Moving the atoms along the vibration at 53i cm⁻¹ would lower the space group to Fmm2. From the electrons and the real vibrations alone, the static permittivity would be 14.7 in the plane of a and b and 13.4 along c, with a mean of 14.3.", "The lowest optical vibration's kinetic energy is 79% Cu and 13% V, and the highest one's 69% O and 31% V.", "By site, the lowest vibration's kinetic energy is 75% Cu1 and 13% V.", "The remaining notes are on the crystal's structure and ground state.", "Another structure of this formula, one built by analogy with a form of Ag₃VO₄, in space group C2/c, lies 24 meV per atom below the crystal."], "on_the_method": {"known_error": "In our tests against measurements, in r²SCAN, electronic permittivities over 5, in transition metals' compounds, were typically 16% too high (12 crystals)."}}, "run_times": {"this_property": ["r²SCAN DFPT Γ-point phonons, permittivity and Born charges with their ground state (8 atoms, 432 k-points, 576-point k-mesh for the field's response in a reduced basis): 9.9 min on 16 vCPUs (Intel Xeon)."]}}